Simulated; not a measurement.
{"formula": "MnGaAlSe4", "space_group": "I-4", "property": "band gap and magnetic moments under pressure", "method": {"name": "r²SCAN+rVV10, from cells of slightly less and more volume with the shape and atoms relaxed, at 0 K", "program": "dft", "known_error": "In our tests of r²SCAN on nine mostly stiff crystals without moments, the gap's dE/d ln V was on average 1.0 eV from the measured one and its dE/dP 7 meV per GPa, though a soft crystal's error per GPa can be many times that, and those tests say nothing of a magnet's slopes."}, "notes": ["The remaining notes are on the crystal's structure and ground state.", "Without a U, the gap in r²SCAN+rVV10 of a compound with moments on an open d shell can be several times too narrow.", "r²SCAN+rVV10 can choose the wrong magnetic order, or give one to a crystal that really has none."], "caution": "Some of these results are doubtful; see the notes after them.", "values": {"gap_slope_with_pressure_meV_per_GPa": null, "gap_slope_with_log_volume_eV": null, "least_direct_gap_slope_with_log_volume_eV": 1.24, "log_moment_slope_with_log_volume": 0.05, "hydrostatic_bulk_modulus_GPa": 41.0}, "structure": {"cell": {"a": 5.662, "c": 10.784}, "sites": [["Mn", "2a", 0, 0, 0], ["Ga", "2c", 0, 0.5, 0.25], ["Al", "2b", 0, 0, 0.5], ["Se", "8g", 0.2323, 0.2468, 0.6332]], "relaxed_in": "r²SCAN+rVV10", "starting_structure": "a calculated one from the Open Quantum Materials Database"}, "ground_state": {"method": "r²SCAN+rVV10", "program": "dft", "energy_above_hull_meV_per_atom": 1, "band_gap_eV": 2.23, "magnetic_order": "antiferromagnetic"}, "notes_on_the_results": {"notes": ["With 2% less and more volume (steps of 0.02 in ln V), and the shape and atoms relaxed, in the same magnetic order, the pressure changes by +0.86 and −0.78 GPa, which is a bulk modulus of 41.0 GPa. Each 1% of volume changes a by 0.40% and c by 0.20%.", "The r²SCAN+rVV10 gap changes by −40 meV when squeezed and by +28 meV when stretched. Those make no single slope, as the top of the valence bands moves to another k-point when stretched. The squeezed side alone gives a dE/d ln V of 2.01 eV and the stretched side 1.38, and neither counts as a result.", "The least direct gap changes by −26 meV when squeezed and by +24 meV when stretched, so its dE/d ln V is 1.24 eV and its dE/dP is −30.2 meV per GPa.", "The integral of the spin density's size, which is 0.71 μB per atom, changes by −0.10% when squeezed and by +0.10% when stretched, so d ln m/d ln V is 0.05."]}, "run_times": {"this_property": ["r²SCAN+rVV10 relaxation in a fixed cell, 9 runs (14 atoms, 126 k-points, spin-polarised): from 52 s (1 step) to 2.0 min (4 steps) on 16 vCPUs (AMD EPYC), summing to 14 min.", "r²SCAN+rVV10 single point with band energies, 3 runs (14 atoms, 126 k-points, spin-polarised): from 38 s (bands at 62 k-points) to 54 s (bands at 61 k-points) on 16 vCPUs (AMD EPYC), summing to 2.3 min.", "Together these used 4.3 vCPU-hours."]}}